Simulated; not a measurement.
{"formula": "Ag3OsI2F6", "space_group": "C2/m", "property": "effective masses", "method": {"name": "r²SCAN without spin–orbit coupling or phonons, as the bare bands' conductivity masses, averaged over each edge's carriers at 300 K", "program": "The DFT code and BoltzTraP2 26.3.1"}, "notes": ["A carrier's mass is the harmonic mean over directions.", "The distance to the next band is the least at one k-point, among the states within 0.1 eV of the edge.", "Spin–orbit coupling on its heavy atoms can change the masses markedly.", "The moments are held in their order, which a real crystal may have lost at 300 K. Another order, even of nearly the same energy, can halve or double a heavy mass.", "Values are capped at 50 mₑ. A heavier mass is only rough, and the interpolation's noise can make it far too light.", "The remaining notes are on the crystal's structure and ground state.", "With spin–orbit coupling a gap in r²SCAN is usually too narrow, so it needn't be nearer the real one than the gap without.", "The magnetic orders were compared without spin–orbit coupling, which is strong on Os, and can change which is lowest.", "r²SCAN can choose the wrong magnetic order, or give one to a crystal that really has none."], "caution": "Some of these results are doubtful; see the notes after them.", "values": {"electron_mass_mₑ": "over 50", "electron_masses_by_direction_mₑ": {"at 7° from [101]": "over 50", "along b": "over 50", "at 24° from c": "over 50"}, "electron_density_of_states_mass_mₑ": 26, "effective_density_of_conduction_states_at_300_K_per_cm3": 3.4e+21, "distance_to_the_next_conduction_band_of_its_spin_eV": 0.0, "hole_mass_mₑ": 1.2, "hole_masses_by_direction_mₑ": {"at 2° from the normal to the ab plane": 0.73, "along b": 1.2, "at 2° from a": 2.9}, "hole_density_of_states_mass_mₑ": 1.8, "effective_density_of_valence_states_at_300_K_per_cm3": 5.9e+19, "distance_to_the_next_valence_band_of_its_spin_eV": 0.0}, "structure": {"cell": {"a": 14.021, "b": 7.342, "c": 4.836, "beta": 92.29}, "sites": [["Ag", "2a", 0, 0, 0], ["Ag", "4f", 0.25, 0.25, 0.5], ["Os", "2d", 0, 0.5, 0.5], ["I", "4i", 0.1899, 0, 0.12], ["F", "4i", 0.3888, 0, 0.7091], ["F", "8j", 0.0571, 0.3152, 0.7239]], "relaxed_in": "r²SCAN", "starting_structure": "a calculated one from the Alexandria database"}, "ground_state": {"method": "r²SCAN", "program": "dft", "energy_above_hull_meV_per_atom": 0, "magnetic_order": "antiferromagnetic"}, "notes_on_the_results": {"notes": ["Electrons: 61 mₑ at 7° from [101], 62 along b and 170 at 24° from c, with a harmonic mean of 79. Their density-of-states mass, with all bands and valleys, is 26.3 mₑ. At the edge's own wavevector, the next band of its spin lies 0.05 eV higher. Among the states within 0.1 eV of the edge, that vertical distance falls to zero.", "The gap of these bands, 1.16 eV, is well under HSE06's, 1.95, so their edges may be other states than the real ones, or have other shapes.", "The magnetic cell is twice as large as the crystal's primitive cell. That folds the bands, so the next band can be the same one, brought from another wavevector.", "The remaining notes are on the crystal's structure and ground state.", "The ground state's band edges weren't searched for again with spin–orbit coupling, so its gap with that may be too wide.", "Without a U, the gap in r²SCAN of a compound with moments on an open d shell can be several times too narrow."], "on_the_method": {"known_error": "We have no test on magnets or on bands as narrow as its electrons', whose masses depend strongly on the functional, and whose real carriers often hop as small polarons."}}, "run_times": {"this_property": ["r²SCAN single point with band energies, 5 runs (24 atoms, 75 k-points, spin-polarised): from 20 s (bands at 36 k-points) to 3.9 min (bands at 320 k-points) on 16 vCPUs, summing to 12 min.", "BoltzTraP2, band interpolation and Boltzmann transport (24 atoms, 12 bands, 479 irreducible k-points): 7 s on 4 vCPUs (AMD EPYC).", "Together these used 3.2 vCPU-hours."]}}